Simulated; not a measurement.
{"formula": "BaLa2VO5", "space_group": "Immm", "property": "magnetic ordering temperature, exchange couplings and magnons", "method": {"name": "r²SCAN linear response, with a classical Monte Carlo", "program": "The DFT code and UppASD 6.0.2"}, "notes": ["These values belong to the calculated collinear order, which may well not be the real one, and another order would have others.", "The spins are turned slightly, with all the electrons free to relax, and the energy is mapped on E = −Σ J e·e over pairs of unit vectors, so a positive J favours parallel spins.", "The response leaves out the U with which the crystal was relaxed.", "The model leaves out anisotropy, which can hold a collinear order against a small gain.", "The Curie–Weiss temperature is much rougher than an ordering temperature, and can have the wrong sign where couplings compete.", "A coupling's neighbours are the number of such pairs that an atom of its first site has, on average.", "With the same couplings, quantum spins S would have mean-field and Curie–Weiss temperatures (S + 1)/S times as large as these classical ones.", "The remaining notes are on the crystal's structure and ground state.", "In our tests on oxides, the gap in r²SCAN with a U missed measured ones by 0.5 eV on average, and was about as often too wide as too narrow.", "r²SCAN+U can choose the wrong magnetic order, or give one to a crystal that really has none."], "caution": "Some of these results are doubtful; see the notes after them.", "structure": {"cell": {"a": 3.982, "b": 6.013, "c": 11.776}, "sites": [["Ba", "2a", 0, 0, 0], ["La", "4j", 0.5, 0, 0.2957], ["V", "2c", 0.5, 0.5, 0], ["O", "2d", 0.5, 0, 0.5], ["O", "8l", 0, 0.2391, 0.3593]], "relaxed_in": "r²SCAN+U (U = 1 eV on V)", "starting_structure": "a calculated one from the Open Quantum Materials Database"}, "values": {"neel_temperature_K": 65, "mean_field_temperature_K": 334, "curie_weiss_temperature_K": -405, "model_keeps_the_order": false, "magnon_bandwidth_meV": null, "mean_spins_with_what_they_induce_μB": {"V": 2.83}, "chief_couplings": [{"pair": "V–V", "distance_Å": 3.98, "neighbours": 2, "spins": "opposed", "J_meV": -42.5}, {"pair": "V–V", "distance_Å": 6.01, "neighbours": 2, "spins": "opposed", "J_meV": -2.8}, {"pair": "V–V", "distance_Å": 6.9, "neighbours": 8, "spins": "half opposed", "J_meV": -1.3}]}, "ground_state": {"method": "r²SCAN+U", "program": "dft", "energy_above_hull_meV_per_atom": 24, "magnetic_order": "antiferromagnetic"}, "notes_on_the_results": {"notes": ["In this calculation it is an insulator, with a gap of 0.14 eV. That is judged on a k-mesh, between whose points so narrow a gap may close.", "All of one atom's couplings add up to: V +86.6 meV. In such a sum each counts as positive where it favours this order. The model fades them out between 7 and 14 Å, and each sum is of the faded ones, though the chief couplings are given whole. In the model, parallel spins lie 95 meV per spin above this order, with the structure held.", "Cooled in UppASD, the model ends in a spiral or canted state, 0.04 meV per spin below this order. That gain is 0.1% of the cooled state's energy. In that state the V–V pairs at 6.90 Å that are opposed in this order have a mean cosine of 0.00, and the V–V pairs at 6.90 Å that are parallel in this order have a mean cosine of 0.00.", "In a classical Monte Carlo (UppASD) the cooled state orders at 65 K, against 334 K in mean field. That state isn't the collinear order that was calculated, but is nearly level with it and has no net moment either, so its temperatures are taken for the crystal's. In one direction its order has next to no stiffness, since its layers or chains are hardly coupled or since couplings cancel, and a lone layer or chain of such spins never quite orders. So the Monte Carlo's figure is only an estimate: the temperature at which the order spreads across the finite sample that was simulated, or across one of its layers. Whether and where the real crystal orders would depend on its anisotropy and on quantum fluctuations, which are left out.", "The response is on a k-mesh of 125 points, with a smearing of 0.05 eV. The DFT code warned that this smearing is too wide for a gap on that mesh, so the couplings may be far from those at 0 K. The DFT code warned that this mesh is coarse for partly filled bands, so the couplings may be far off.", "The remaining notes are on the crystal's structure and ground state.", "The lowest calculated mixture of competing phases rests on the fitted energy of V, with which that metal's compounds are usually off by 0.1 eV for each of its atoms, and seldom by over 0.3. Alloys and other metal-rich compounds of V are left out in r²SCAN+U, and one of them might lower the mixture."]}, "run_times": {"this_property": ["r²SCAN single point (18 atoms, 63 k-points, spin-polarised, light settings): 12 s on 16 vCPUs (AMD EPYC).", "r²SCAN single point with exchange couplings (18 atoms, 5×5×5 k-mesh, spin-polarised): 8.7 min on 16 vCPUs (Intel Xeon).", "UppASD, classical Heisenberg Monte Carlo temperature scan with the model's ground state and spin waves (2 spins and 84 couplings per cell, supercells of some thousands of spins): 1.8 min on 2 vCPUs (AMD EPYC).", "UppASD, classical Heisenberg Monte Carlo temperature scan with the model's ground state and spin waves, repeated with runs 16 times as long (2 spins and 84 couplings per cell, supercells of some thousands of spins): 6.0 min on 4 vCPUs (Intel Xeon).", "Together these used 2.8 vCPU-hours."]}}